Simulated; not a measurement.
{"formula": "CuC4ONH7Cl", "space_group": "C2/m", "property": "electronic permittivity and Born charges", "method": {"name": "HSE06 perturbation theory, with the ions held, on the structure from r²SCAN+rVV10", "program": "dft", "known_error": "In our tests of HSE06 on 19 crystals without moments, the electronic permittivity was typically 2% from the measured one, and at worst 35% too low, but no tested crystal was molecular or hydrogen-bonded."}, "notes": ["The indices and the reflectance, at normal incidence, hold well below the gap and above the vibrations, and the polarisability is by Clausius and Mossotti's relation. A single permittivity is a mean over directions, and the single index and the reflectance follow from the mean electronic permittivity. The principal indices are listed lowest first, and the birefringence is their spread.", "Tensors have x along a and y in the plane of a and b, and a Born tensor is that of the atom at its site's listed position, with a row for each direction of the field. An element's sites are numbered in the structure's order.", "The structure's stability wasn't tested in HSE06.", "The remaining notes are on the crystal's structure and ground state.", "r²SCAN binds monovalent Cu in halides too weakly against divalent Cu and the metal, by 0.3 to 0.5 eV for each Cu atom in our tests against measurement. So it makes the real CuCl, CuBr and CuI unstable, and halides with less Cu too stable.", "r²SCAN+rVV10 puts Cu's and Ag's filled d levels too high, so such a compound's gap is typically 0.6 to 1.1 eV too narrow, and can close."], "values": {"electronic_permittivity": 2.69, "refractive_index": 1.64, "principal_refractive_indices": [1.579, 1.623, 1.718], "birefringence": 0.139, "reflectance_below_the_gap": 0.059, "electronic_polarisability_Å3_per_formula_unit": 13.0, "electronic_permittivity_tensor": [[2.7, 0, 0.13], [0, 2.49, 0], [0.13, 0, 2.88]], "born_charges_e": [{"site": "N", "mean": -0.81, "tensor": [[-0.95, 0, 0], [0, -0.68, 0], [0.02, 0, -0.8]]}, {"site": "H1", "mean": 0.02, "tensor": [[-0.15, 0, 0.12], [0, 0.21, 0], [-0.04, 0, 0.01]]}, {"site": "H2", "mean": 0.06, "tensor": [[0.13, 0.01, 0.03], [0.08, 0, -0.08], [0.07, -0.04, 0.05]]}, {"site": "H3", "mean": -0.03, "tensor": [[-0.24, 0.04, 0.01], [-0.07, 0.07, 0.1], [0.03, 0.11, 0.07]]}, {"site": "H4", "mean": 0.04, "tensor": [[0.17, 0.05, -0.01], [0.11, -0.03, -0.02], [0.02, -0.09, -0.02]]}, {"site": "Cu", "mean": 0.62, "tensor": [[0.53, 0, -0.6], [0, 0.92, 0], [-0.79, 0, 0.41]]}, {"site": "C1", "mean": 0.26, "tensor": [[0.2, 0, 0.21], [0, 0.07, 0], [0.08, 0, 0.53]]}, {"site": "C2", "mean": 1.07, "tensor": [[1.45, 0, 1.56], [0, 0.01, 0], [1.81, 0, 1.75]]}, {"site": "C3", "mean": 0.28, "tensor": [[0.34, 0.24, -0.13], [0.14, 0.34, -0.23], [-0.09, -0.3, 0.17]]}, {"site": "O", "mean": -0.86, "tensor": [[-1.17, 0, -1.15], [0, -0.13, 0], [-1.31, 0, -1.28]]}, {"site": "Cl", "mean": -0.99, "tensor": [[-0.69, 0, 0.06], [0, -1.12, 0], [0.16, 0, -1.15]]}]}, "structure": {"cell": {"a": 11.494, "b": 8.53, "c": 8.085, "beta": 130.55}, "sites": [["N", "4i", 0.0831, 0, 0.7338], ["H", "4i", 0.3261, 0, 0.9474], ["H", "8j", 0.0718, 0.2435, 0.6993], ["H", "8j", 0.1738, 0.1485, 0.6328], ["H", "8j", 0.2432, 0.104, 0.0403], ["Cu", "4i", 0.0883, 0, 0.2454], ["C", "4i", 0.2342, 0, 0.9545], ["C", "4i", 0.2898, 0, 0.4607], ["C", "8j", 0.0719, 0.1414, 0.6182], ["O", "4i", 0.4201, 0, 0.5943], ["Cl", "4g", 0, 0.2106, 0]], "relaxed_in": "r²SCAN+rVV10", "starting_structure": "a measured one from the Crystallography Open Database"}, "ground_state": {"method": "r²SCAN+rVV10", "program": "dft", "energy_above_hull_meV_per_atom": 221, "magnetic_order": "none"}, "notes_on_the_results": {"notes": ["The remaining notes are on the crystal's structure and ground state.", "Its volume ends 5% smaller than in the measured structure from which it began. The calculation leaves out thermal and zero-point expansion."]}, "run_times": {"this_property": ["HSE06 single point (30 atoms, 16 k-points): 14 s on 16 vCPUs (AMD EPYC).", "HSE06 DFPT permittivity and Born charges with their ground state (30 atoms, 16 k-points, further k-points of its own for the field's response): 78 s on 16 vCPUs (AMD EPYC).", "Together these used 25 vCPU-minutes."]}}